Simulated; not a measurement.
{"material": "amorphous Ca₀.₉Zn₀.₁O₁ on Si", "family": "amorphous insulators on silicon, germanium and other cubic channels", "design": {"channel": "Si", "host": "Ca", "guest": "Zn", "share": 0.1, "nitrogen": 0}, "what": "one periodic stack of amorphous Ca₀.₉Zn₀.₁O₁ and Si(001), with two interfaces", "formula": "Ca57Zn6O79Si88", "method": "A stack is periodic, with two abrupt interfaces on Si(001), and has no native oxide, interlayer, hydrogen or fixed charge. The insulator has just enough extra anions to take the electrons of the faces' cut bonds. The insulator was melted and quenched between the faces by the learned potential PET-MAD, with every mass set to 25 u, under restraints that keep the channel whole, its back bonds free of anions, the anions apart and the film unpolarised. Then r²SCAN relaxed it for up to about eight steps at one k-point, with the channel's inner planes held, and lined up the two sides by the potentials at their atoms. The insulator's edges are medians over 6 cells of the glass alone, which PET-MAD quenched and r²SCAN relaxed. They are from PBE0 with 1/ε∞ of exact exchange, in one snapshot of PET-MAD's zero-point and 300 K vibrations. The channel's edges are HSE06's at r²SCAN's lattice, with the valence edge raised as spin–orbit coupling raises r²SCAN's. The code is our DFT code, but for the channel's lattice and spin–orbit shift and the glass's ε∞, which are VASP's.", "check_against_measurements": {"summary": "This method failed its check, against internal photoemission from one group on 12 channels and photoemission from seven groups on silicon. Between channels, a change in the insulator's conduction edge over the channel's valence edge was 0.68 eV off (root mean square), where 0.5 was allowed and predicting no change gives 0.70. A change of insulator was 0.69 eV off for electrons, against 0.64, and 0.87 for holes, against 0.92. Without silica, both were about twice as far off as predicting no change. Against internal photoemission, the conduction edges of insulators other than silica lay 0.5 eV too low on silicon, on average, and 0.5 eV too high on germanium. Barriers for holes were 0.7 eV too high on average, and Al₂O₃'s and HfO₂'s on silicon 0.9 to 2.3 eV too high. Nine of the alloy channels weren't compared, SiGe among them. The channel's gap, which the barrier for electrons subtracts, is unchecked, as are the density, the permittivity and the bonds.", "properties": {}}, "caveats": ["The potential feels no long-range field, and it sets where the ions near the interface end up, and so the interface's dipole. Melting eight pairs again in r²SCAN moved their mean barriers by up to 0.7 eV, and the standard errors leave that out.", "A stack has a gap if r²SCAN gives it over 0.3 eV at its one k-point. The others are averaged in, and the mean is unsound if they are the majority.", "By our own rule, a cell is partly crystallised if its cations' strongest Bragg peak is over half a perfect crystal's. Glassy ones have 0.15 to 0.4 of it, and some lie between.", "The hybrid's gaps of these glasses can miss those of real films by about 2 eV either way. Silica's is 9.9 eV against a measured 8.9 (Afanas'ev and Stesmans, 2000)."], "this_stack": {"electron_barrier_ev": 1.41, "hole_barrier_ev": 2.269, "r2scan_gap_at_one_k_point_ev": 1.147}, "mean_of_all_stacks": {"electron_barrier_ev": 0.999, "hole_barrier_ev": 2.68, "percent_with_a_gap": 100.0}, "partly_crystallised": false, "strongest_bragg_peak_of_the_cations": 0.24, "mean_atom_of_the_channel_faces": {"bonds_to_insulator_anions": 2.0, "bonds_to_insulator_cations": 0.0, "bonds_along_the_face": 0.0, "share_with_under_four_bonds": 0.0}, "largest_force_left_ev_angstrom": 0.167, "quench_ps": 13.8, "structure_from_learned_potential": {"lattice_angstrom": [[10.88, 0.0, 0.0], [0.0, 10.88, 0.0], [0.0, 0.0, 34.992]], "sites_fractional": [["Si", 0.0189, 0.0175, 0.3886], ["Si", 0.2246, 0.2269, 0.3902], ["Si", 0.9855, 0.4818, 0.3853], ["Si", 0.2763, 0.7789, 0.3907], ["Si", 0.4831, 0.9862, 0.3922], ["Si", 0.7667, 0.2748, 0.3878], ["Si", 0.5226, 0.5204, 0.3867], ["Si", 0.7408, 0.7189, 0.3943], ["Si", 0.1288, 0.3714, 0.349], ["Si", 0.3744, 0.1238, 0.3518], ["Si", 0.1318, 0.8797, 0.3504], ["Si", 0.3781, 0.6322, 0.3506], ["Si", 0.6253, 0.3765, 0.3481], ["Si", 0.8754, 0.1258, 0.3511], ["Si", 0.6317, 0.8741, 0.3559], ["Si", 0.8774, 0.6279, 0.3493], ["Si", 0.9989, 0.2497, 0.3107], ["Si", 0.2528, 0.0026, 0.3106], ["Si", 0.0041, 0.7539, 0.3117], ["Si", 0.2533, 0.5029, 0.3117], ["Si", 0.4979, 0.2488, 0.3116], ["Si", 0.7496, 0.9985, 0.3132], ["Si", 0.506, 0.7555, 0.3123], ["Si", 0.7519, 0.5024, 0.3101], ["Si", 0.125, 0.125, 0.2721], ["Si", 0.375, 0.375, 0.2721], ["Si", 0.125, 0.625, 0.2721], ["Si", 0.375, 0.875, 0.2721], ["Si", 0.625, 0.125, 0.2721], ["Si", 0.875, 0.375, 0.2721], ["Si", 0.625, 0.625, 0.2721], ["Si", 0.875, 0.875, 0.2721], ["Si", 0.0, 0.0, 0.2332], ["Si", 0.25, 0.25, 0.2332], ["Si", 0.0, 0.5, 0.2332], ["Si", 0.25, 0.75, 0.2332], ["Si", 0.5, 0.0, 0.2332], ["Si", 0.75, 0.25, 0.2332], ["Si", 0.5, 0.5, 0.2332], ["Si", 0.75, 0.75, 0.2332], ["Si", 0.125, 0.375, 0.1943], ["Si", 0.375, 0.125, 0.1943], ["Si", 0.125, 0.875, 0.1943], ["Si", 0.375, 0.625, 0.1943], ["Si", 0.625, 0.375, 0.1943], ["Si", 0.875, 0.125, 0.1943], ["Si", 0.625, 0.875, 0.1943], ["Si", 0.875, 0.625, 0.1943], ["Si", 0.0, 0.25, 0.1555], ["Si", 0.25, 0.0, 0.1555], ["Si", 0.0, 0.75, 0.1555], ["Si", 0.25, 0.5, 0.1555], ["Si", 0.5, 0.25, 0.1555], ["Si", 0.75, 0.0, 0.1555], ["Si", 0.5, 0.75, 0.1555], ["Si", 0.75, 0.5, 0.1555], ["Si", 0.125, 0.125, 0.1166], ["Si", 0.375, 0.375, 0.1166], ["Si", 0.125, 0.625, 0.1166], ["Si", 0.375, 0.875, 0.1166], ["Si", 0.625, 0.125, 0.1166], ["Si", 0.875, 0.375, 0.1166], ["Si", 0.625, 0.625, 0.1166], ["Si", 0.875, 0.875, 0.1166], ["Si", 0.0005, 0.0009, 0.0757], ["Si", 0.2499, 0.2509, 0.0768], ["Si", 0.9997, 0.5022, 0.0775], ["Si", 0.2517, 0.7485, 0.0775], ["Si", 0.5045, 0.9976, 0.0776], ["Si", 0.7551, 0.2463, 0.0787], ["Si", 0.4992, 0.5017, 0.0764], ["Si", 0.7495, 0.7528, 0.0758], ["Si", 0.1266, 0.3808, 0.0377], ["Si", 0.3796, 0.1234, 0.0398], ["Si", 0.1311, 0.8747, 0.0379], ["Si", 0.3762, 0.6299, 0.0357], ["Si", 0.6339, 0.374, 0.0413], ["Si", 0.8767, 0.1294, 0.0357], ["Si", 0.6322, 0.8835, 0.0351], ["Si", 0.8778, 0.6286, 0.0375], ["Si", 0.9828, 0.2791, 0.9981], ["Si", 0.2761, 0.9821, 0.9998], ["Si", 0.0192, 0.7384, 0.9983], ["Si", 0.226, 0.525, 0.9969], ["Si", 0.5249, 0.2342, 0.0038], ["Si", 0.7339, 0.0326, 0.9931], ["Si", 0.4864, 0.7788, 0.9976], ["Si", 0.7702, 0.4813, 0.001], ["Ca", 0.9066, 0.3652, 0.913], ["O", 0.7002, 0.5467, 0.5015], ["O", 0.7223, 0.275, 0.7335], ["O", 0.2941, 0.5469, 0.7319], ["O", 0.3834, 0.8773, 0.4042], ["Ca", 0.5538, 0.218, 0.9129], ["O", 0.4206, 0.9534, 0.617], ["O", 0.2301, 0.1553, 0.6944], ["O", 0.3459, 0.2201, 0.895], ["O", 0.9134, 0.3947, 0.5038], ["Ca", 0.581, 0.1917, 0.7724], ["Ca", 0.4563, 0.6952, 0.5766], ["Ca", 0.9831, 0.0584, 0.629], ["O", 0.4377, 0.0366, 0.7802], ["O", 0.0223, 0.5832, 0.5893], ["O", 0.2665, 0.2914, 0.4297], ["O", 0.0349, 0.3921, 0.7432], ["O", 0.8773, 0.3828, 0.9854], ["Ca", 0.5251, 0.4897, 0.6263], ["O", 0.523, 0.05, 0.4319], ["Ca", 0.7554, 0.6866, 0.924], ["O", 0.9997, 0.0119, 0.5671], ["O", 0.7593, 0.1895, 0.5628], ["O", 0.6497, 0.7737, 0.7043], ["Ca", 0.4952, 0.2624, 0.4443], ["O", 0.6347, 0.6115, 0.4012], ["O", 0.8961, 0.2505, 0.6479], ["Ca", 0.084, 0.2045, 0.8347], ["O", 0.16, 0.239, 0.5242], ["O", 0.4913, 0.7418, 0.5125], ["Ca", 0.799, 0.0589, 0.4581], ["Ca", 0.0129, 0.754, 0.4451], ["O", 0.8018, 0.9669, 0.6349], ["Ca", 0.7898, 0.9823, 0.56], ["Ca", 0.5833, 0.8987, 0.8304], ["O", 0.909, 0.5683, 0.8985], ["Ca", 0.3705, 0.4439, 0.7794], ["O", 0.6177, 0.7551, 0.8766], ["Zn", 0.5268, 0.6193, 0.8631], ["Ca", 0.9593, 0.5618, 0.8357], ["O", 0.537, 0.7277, 0.9572], ["Ca", 0.2937, 0.8819, 0.7807], ["O", 0.7023, 0.5316, 0.9638], ["O", 0.8667, 0.6113, 0.6805], ["O", 0.8234, 0.749, 0.5567], ["Ca", 0.7106, 0.7504, 0.5014], ["Ca", 0.0673, 0.2929, 0.4704], ["Ca", 0.9523, 0.5798, 0.5307], ["Ca", 0.1434, 0.9648, 0.7066], ["O", 0.3966, 0.4985, 0.5748], ["O", 0.545, 0.47, 0.8917], ["O", 0.6202, 0.6919, 0.6202], ["Ca", 0.5604, 0.9285, 0.7364], ["O", 0.957, 0.1317, 0.4867], ["Ca", 0.4956, 0.5419, 0.4898], ["O", 0.4364, 0.2998, 0.7363], ["O", 0.1069, 0.7094, 0.8469], ["Ca", 0.6907, 0.3643, 0.5337], ["O", 0.119, 0.6281, 0.9855], ["Zn", 0.7487, 0.6293, 0.5867], ["Ca", 0.9059, 0.8205, 0.6765], ["O", 0.9775, 0.7945, 0.9573], ["Ca", 0.78, 0.1239, 0.6927], ["O", 0.2731, 0.7577, 0.907], ["Ca", 0.9275, 0.9558, 0.7685], ["Ca", 0.2512, 0.5105, 0.433], ["O", 0.8767, 0.3791, 0.3964], ["Ca", 0.4365, 0.6679, 0.7055], ["Ca", 0.2593, 0.7298, 0.5092], ["Zn", 0.5866, 0.3451, 0.7041], ["O", 0.5882, 0.0478, 0.6887], ["Zn", 0.3377, 0.9368, 0.5707], ["O", 0.4645, 0.3032, 0.9675], ["Ca", 0.8066, 0.47, 0.4552], ["O", 0.3846, 0.8863, 0.9843], ["Ca", 0.4182, 0.1204, 0.6642], ["Ca", 0.7123, 0.258, 0.6187], ["Zn", 0.6934, 0.6317, 0.6709], ["O", 0.0539, 0.7527, 0.507], ["O", 0.086, 0.8814, 0.6494], ["Ca", 0.3248, 0.3605, 0.5308], ["Ca", 0.1388, 0.9103, 0.856], ["O", 0.2822, 0.5269, 0.4928], ["Ca", 0.283, 0.8175, 0.6446], ["O", 0.3568, 0.8832, 0.842], ["O", 0.7966, 0.0002, 0.9525], ["Ca", 0.0138, 0.015, 0.945], ["O", 0.1173, 0.1262, 0.4031], ["Ca", 0.955, 0.2289, 0.5439], ["O", 0.0012, 0.0447, 0.8811], ["Ca", 0.493, 0.5139, 0.9514], ["Ca", 0.7937, 0.6709, 0.7457], ["Ca", 0.037, 0.7987, 0.5768], ["O", 0.4644, 0.4682, 0.4259], ["O", 0.6206, 0.1324, 0.9835], ["O", 0.7461, 0.2601, 0.8974], ["O", 0.2197, 0.7234, 0.4296], ["Ca", 0.7844, 0.068, 0.8879], ["O", 0.2556, 0.7669, 0.5789], ["Ca", 0.3782, 0.3862, 0.86], ["Ca", 0.4024, 0.1132, 0.8423], ["O", 0.7136, 0.2515, 0.4304], ["Ca", 0.2171, 0.549, 0.6081], ["O", 0.7313, 0.4568, 0.5968], ["O", 0.9598, 0.0547, 0.7119], ["O", 0.5169, 0.2969, 0.6507], ["O", 0.1343, 0.0152, 0.7936], ["Ca", 0.0495, 0.2656, 0.6944], ["O", 0.5096, 0.3313, 0.5019], ["O", 0.1311, 0.4427, 0.6623], ["O", 0.3097, 0.9545, 0.5195], ["O", 0.9572, 0.9467, 0.4237], ["O", 0.9367, 0.3461, 0.8392], ["O", 0.3914, 0.5838, 0.8301], ["Ca", 0.6156, 0.8919, 0.646], ["O", 0.5717, 0.0342, 0.8785], ["O", 0.6926, 0.9549, 0.5019], ["O", 0.8014, 0.729, 0.4364], ["Ca", 0.8656, 0.3652, 0.7728], ["O", 0.5382, 0.2923, 0.8262], ["O", 0.3358, 0.8597, 0.7148], ["O", 0.5758, 0.5169, 0.6918], ["Ca", 0.9336, 0.4704, 0.6362], ["Ca", 0.1166, 0.033, 0.5135], ["O", 0.7945, 0.5427, 0.7962], ["O", 0.2708, 0.4707, 0.9563], ["O", 0.2144, 0.045, 0.9631], ["Ca", 0.0961, 0.6644, 0.9162], ["Ca", 0.4465, 0.8624, 0.9103], ["O", 0.0344, 0.2366, 0.9564], ["Ca", 0.0909, 0.5671, 0.7172], ["Zn", 0.2877, 0.706, 0.8543], ["O", 0.3608, 0.626, 0.6479], ["Ca", 0.259, 0.2504, 0.9499], ["Ca", 0.3231, 0.4018, 0.6874], ["O", 0.9711, 0.7817, 0.738], ["O", 0.7169, 0.9525, 0.7824], ["Ca", 0.4919, 0.9407, 0.4898], ["Ca", 0.2835, 0.1719, 0.7584], ["O", 0.0282, 0.5259, 0.4279], ["Ca", 0.6996, 0.3948, 0.8498], ["O", 0.2651, 0.2836, 0.8129]]}, "structure_after_r2scan": {"lattice_angstrom": [[10.88, 0.0, 0.0], [0.0, 10.88, 0.0], [0.0, 0.0, 34.992]], "sites_fractional": [["Si", 0.0165, 0.0157, 0.3879], ["Si", 0.2214, 0.2249, 0.3899], ["Si", 0.9817, 0.4795, 0.3854], ["Si", 0.2731, 0.7753, 0.3907], ["Si", 0.48, 0.9817, 0.3923], ["Si", 0.7653, 0.2701, 0.3865], ["Si", 0.5205, 0.5188, 0.3863], ["Si", 0.7354, 0.7192, 0.394], ["Si", 0.1271, 0.3713, 0.3491], ["Si", 0.3727, 0.1218, 0.3522], ["Si", 0.1308, 0.8782, 0.3503], ["Si", 0.3765, 0.631, 0.3504], ["Si", 0.624, 0.3756, 0.3479], ["Si", 0.8734, 0.1227, 0.3501], ["Si", 0.6282, 0.8722, 0.3555], ["Si", 0.8745, 0.6272, 0.3499], ["Si", 0.9977, 0.2487, 0.3105], ["Si", 0.2519, 0.0011, 0.3105], ["Si", 0.0026, 0.7522, 0.3117], ["Si", 0.2522, 0.5016, 0.3116], ["Si", 0.4966, 0.2474, 0.3115], ["Si", 0.7473, 0.9962, 0.3125], ["Si", 0.5042, 0.754, 0.3119], ["Si", 0.7511, 0.5016, 0.31], ["Si", 0.125, 0.125, 0.2721], ["Si", 0.375, 0.375, 0.2721], ["Si", 0.125, 0.625, 0.2721], ["Si", 0.375, 0.875, 0.2721], ["Si", 0.625, 0.125, 0.2721], ["Si", 0.875, 0.375, 0.2721], ["Si", 0.625, 0.625, 0.2721], ["Si", 0.875, 0.875, 0.2721], ["Si", 0.0, 0.0, 0.2332], ["Si", 0.25, 0.25, 0.2332], ["Si", 0.0, 0.5, 0.2332], ["Si", 0.25, 0.75, 0.2332], ["Si", 0.5, 0.0, 0.2332], ["Si", 0.75, 0.25, 0.2332], ["Si", 0.5, 0.5, 0.2332], ["Si", 0.75, 0.75, 0.2332], ["Si", 0.125, 0.375, 0.1943], ["Si", 0.375, 0.125, 0.1943], ["Si", 0.125, 0.875, 0.1943], ["Si", 0.375, 0.625, 0.1943], ["Si", 0.625, 0.375, 0.1943], ["Si", 0.875, 0.125, 0.1943], ["Si", 0.625, 0.875, 0.1943], ["Si", 0.875, 0.625, 0.1943], ["Si", 0.0, 0.25, 0.1555], ["Si", 0.25, 0.0, 0.1555], ["Si", 0.0, 0.75, 0.1555], ["Si", 0.25, 0.5, 0.1555], ["Si", 0.5, 0.25, 0.1555], ["Si", 0.75, 0.0, 0.1555], ["Si", 0.5, 0.75, 0.1555], ["Si", 0.75, 0.5, 0.1555], ["Si", 0.125, 0.125, 0.1166], ["Si", 0.375, 0.375, 0.1166], ["Si", 0.125, 0.625, 0.1166], ["Si", 0.375, 0.875, 0.1166], ["Si", 0.625, 0.125, 0.1166], ["Si", 0.875, 0.375, 0.1166], ["Si", 0.625, 0.625, 0.1166], ["Si", 0.875, 0.875, 0.1166], ["Si", 0.0001, 0.0008, 0.0765], ["Si", 0.2499, 0.2493, 0.077], ["Si", 0.9952, 0.504, 0.0774], ["Si", 0.2518, 0.7478, 0.078], ["Si", 0.5022, 0.9996, 0.0779], ["Si", 0.7522, 0.2478, 0.0785], ["Si", 0.4985, 0.5008, 0.077], ["Si", 0.7488, 0.7526, 0.0762], ["Si", 0.1203, 0.3756, 0.0397], ["Si", 0.3769, 0.1222, 0.0388], ["Si", 0.1296, 0.8742, 0.0393], ["Si", 0.3746, 0.6258, 0.0366], ["Si", 0.6258, 0.3711, 0.0408], ["Si", 0.8738, 0.1262, 0.0369], ["Si", 0.6288, 0.8828, 0.0365], ["Si", 0.8709, 0.6283, 0.036], ["Si", 0.9774, 0.2746, 0.9993], ["Si", 0.2737, 0.9766, 0.9999], ["Si", 0.021, 0.7384, 0.9996], ["Si", 0.2206, 0.5178, 0.0004], ["Si", 0.5207, 0.2313, 0.0014], ["Si", 0.731, 0.0289, 0.995], ["Si", 0.4853, 0.775, 0.9996], ["Si", 0.7601, 0.4768, 0.0005], ["Ca", 0.8819, 0.37, 0.9184], ["O", 0.7025, 0.5367, 0.5007], ["O", 0.7041, 0.2649, 0.7401], ["O", 0.2589, 0.5667, 0.7287], ["O", 0.3791, 0.8744, 0.4047], ["Ca", 0.5369, 0.2252, 0.9061], ["O", 0.405, 0.9423, 0.6195], ["O", 0.2062, 0.128, 0.6953], ["O", 0.2936, 0.2193, 0.8911], ["O", 0.9099, 0.3764, 0.5031], ["Ca", 0.5403, 0.2056, 0.7751], ["Ca", 0.4491, 0.6774, 0.5754], ["Ca", 0.9717, 0.0377, 0.6324], ["O", 0.437, 0.017, 0.7843], ["O", 0.0181, 0.5612, 0.585], ["O", 0.264, 0.286, 0.4299], ["O", 0.0443, 0.3891, 0.7459], ["O", 0.8718, 0.3789, 0.9877], ["Ca", 0.5198, 0.4725, 0.6264], ["O", 0.5236, 0.0425, 0.4322], ["Ca", 0.738, 0.6803, 0.926], ["O", 0.996, 0.997, 0.5702], ["O", 0.7571, 0.1797, 0.563], ["O", 0.6425, 0.7613, 0.7038], ["Ca", 0.4919, 0.2552, 0.4427], ["O", 0.6312, 0.6103, 0.4017], ["O", 0.8854, 0.2351, 0.6513], ["Ca", 0.0917, 0.2179, 0.8548], ["O", 0.1561, 0.2225, 0.5233], ["O", 0.4873, 0.7301, 0.5124], ["Ca", 0.7903, 0.0433, 0.4582], ["Ca", 0.0064, 0.7505, 0.4443], ["O", 0.7835, 0.9581, 0.6324], ["Ca", 0.7857, 0.9719, 0.5607], ["Ca", 0.5764, 0.8805, 0.8324], ["O", 0.9031, 0.5704, 0.9049], ["Ca", 0.2527, 0.439, 0.7753], ["O", 0.5976, 0.7346, 0.8771], ["Zn", 0.4784, 0.6092, 0.868], ["Ca", 0.9397, 0.5635, 0.8423], ["O", 0.544, 0.7246, 0.9602], ["Ca", 0.2977, 0.85, 0.7798], ["O", 0.6927, 0.5125, 0.9612], ["O", 0.8624, 0.5979, 0.6719], ["O", 0.8175, 0.7351, 0.5577], ["Ca", 0.7054, 0.7419, 0.5017], ["Ca", 0.0617, 0.2668, 0.4695], ["Ca", 0.9406, 0.5684, 0.528], ["Ca", 0.1285, 0.9407, 0.7094], ["O", 0.3919, 0.4793, 0.5748], ["O", 0.5215, 0.4507, 0.8899], ["O", 0.6071, 0.6767, 0.6207], ["Ca", 0.5522, 0.9154, 0.7369], ["O", 0.9486, 0.1102, 0.4886], ["Ca", 0.4947, 0.5327, 0.4883], ["O", 0.4005, 0.3011, 0.737], ["O", 0.0896, 0.7074, 0.8565], ["Ca", 0.6877, 0.3525, 0.5337], ["O", 0.1192, 0.6255, 0.9885], ["Zn", 0.7396, 0.6181, 0.5883], ["Ca", 0.88, 0.8089, 0.6786], ["O", 0.9934, 0.7955, 0.9576], ["Ca", 0.7659, 0.1197, 0.6954], ["O", 0.3312, 0.6641, 0.9056], ["Ca", 0.9136, 0.9219, 0.7673], ["Ca", 0.2445, 0.5041, 0.4333], ["O", 0.8771, 0.3719, 0.3956], ["Ca", 0.4283, 0.6586, 0.7058], ["Ca", 0.252, 0.7196, 0.509], ["Zn", 0.5689, 0.3338, 0.706], ["O", 0.5781, 0.0376, 0.6901], ["Zn", 0.3285, 0.9229, 0.5723], ["O", 0.4582, 0.2937, 0.9642], ["Ca", 0.8032, 0.4479, 0.4551], ["O", 0.3798, 0.877, 0.9841], ["Ca", 0.403, 0.1084, 0.6664], ["Ca", 0.704, 0.2367, 0.619], ["Zn", 0.6877, 0.6139, 0.6731], ["O", 0.0468, 0.7469, 0.5067], ["O", 0.0707, 0.8528, 0.6516], ["Ca", 0.3208, 0.3478, 0.5287], ["Ca", 0.1064, 0.9072, 0.8463], ["O", 0.2825, 0.5192, 0.4926], ["Ca", 0.2698, 0.7983, 0.645], ["O", 0.3205, 0.8742, 0.847], ["O", 0.7946, 0.9909, 0.9549], ["Ca", 0.0102, 0.0086, 0.9448], ["O", 0.1118, 0.1267, 0.4032], ["Ca", 0.9526, 0.2155, 0.5443], ["O", 0.9884, 0.0384, 0.8803], ["Ca", 0.4653, 0.5166, 0.9476], ["Ca", 0.7553, 0.6765, 0.7579], ["Ca", 0.026, 0.7802, 0.5784], ["O", 0.46, 0.4629, 0.4247], ["O", 0.6212, 0.1298, 0.9843], ["O", 0.7344, 0.2554, 0.8964], ["O", 0.2145, 0.7183, 0.4292], ["Ca", 0.7698, 0.0614, 0.8925], ["O", 0.2485, 0.7491, 0.5797], ["Ca", 0.3635, 0.3728, 0.8531], ["Ca", 0.3834, 0.0883, 0.8456], ["O", 0.7129, 0.2449, 0.4293], ["Ca", 0.2098, 0.5329, 0.6053], ["O", 0.7225, 0.4412, 0.5966], ["O", 0.9297, 0.011, 0.7107], ["O", 0.5129, 0.2809, 0.6528], ["O", 0.1271, 0.9624, 0.7816], ["Ca", 0.0475, 0.2637, 0.6932], ["O", 0.5083, 0.3235, 0.5003], ["O", 0.1183, 0.4279, 0.6598], ["O", 0.3039, 0.9396, 0.5208], ["O", 0.9555, 0.9441, 0.4229], ["O", 0.9472, 0.3564, 0.8462], ["O", 0.3552, 0.5679, 0.8245], ["Ca", 0.6011, 0.8798, 0.6459], ["O", 0.5565, 0.0165, 0.8819], ["O", 0.6838, 0.9451, 0.5035], ["O", 0.7921, 0.7405, 0.4362], ["Ca", 0.8699, 0.3581, 0.777], ["O", 0.5259, 0.2577, 0.8354], ["O", 0.3406, 0.8516, 0.7156], ["O", 0.5628, 0.5049, 0.693], ["Ca", 0.9229, 0.4517, 0.631], ["Ca", 0.1077, 0.0122, 0.5158], ["O", 0.779, 0.5223, 0.8021], ["O", 0.2579, 0.4589, 0.9598], ["O", 0.2118, 0.0355, 0.9624], ["Ca", 0.1015, 0.6463, 0.9196], ["Ca", 0.4437, 0.8422, 0.9119], ["O", 0.0256, 0.2316, 0.9571], ["Ca", 0.0521, 0.5716, 0.712], ["Zn", 0.2665, 0.6942, 0.8535], ["O", 0.3495, 0.6036, 0.6487], ["Ca", 0.2485, 0.245, 0.9511], ["Ca", 0.3091, 0.4194, 0.6862], ["O", 0.9442, 0.744, 0.7395], ["O", 0.7108, 0.8687, 0.784], ["Ca", 0.4852, 0.9308, 0.49], ["Ca", 0.2631, 0.1436, 0.7588], ["O", 0.0207, 0.524, 0.4283], ["Ca", 0.679, 0.3929, 0.8495], ["O", 0.2424, 0.2546, 0.8116]]}, "definitions": "The barrier for holes is the channel's valence edge less the insulator's, and that for electrons is the insulator's conduction edge less the channel's. By our own rule, the glass's valence edge passes over one filled level for every 20 anions, which in oxides usually puts it 0.2 to 0.7 eV under the highest, and with nitrogen can put it further. Its conduction edge passes over up to as many empty levels that are spread over fewer than ten atoms.", "run_times": ["r²SCAN and HSE06 on the channel's crystal in our DFT code (8 atoms): 26 s on 16 vCPUs (Intel Xeon).", "melt, quench and vibrations of the glass with PET-MAD, 6 runs (114 atoms): 795 to 2,146 s each on 4 vCPUs (AMD EPYC, Intel Xeon).", "r²SCAN relaxation of the glass in our DFT code, 6 runs (114 atoms): 209 to 789 s each on 16 vCPUs (AMD EPYC, Intel Xeon).", "levels of the glass in our DFT code, once with HSE06 and twice with dielectric-dependent PBE0, 6 runs (114 atoms): 327 to 732 s each on 16 vCPUs (AMD EPYC, Intel Xeon).", "melt and quench of the insulator on the channel with PET-MAD, 10 runs (230 atoms): 686 to 2,112 s each on 16 vCPUs (AMD EPYC, Intel Xeon).", "r²SCAN relaxation of the stack in our DFT code, 10 runs (230 atoms): 147 to 583 s each on 16 vCPUs (AMD EPYC, Intel Xeon)."]}